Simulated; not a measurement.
{"formula": "Nb3Ge", "space_group": "Pm-3n", "property": "relaxed structure and formation energy", "method": {"name": "r²SCAN", "program": "dft", "known_error": "On alloys and other crystals with few anions or none in our tests, it missed measured formation enthalpies by 0.05 eV per atom and volumes by 1.5% on average."}, "notes": ["A learned potential took the relaxation's first steps, and DFT finished it. No distortion of lower symmetry was looked for, except any that an order of spins or orbitals brings, so the crystal may be unstable against one.", "The hull is built from a list of measured and predicted phases of these elements, in the same method. Most of those were relaxed by a learned potential and then loosely by DFT, which in a few left the potential's cell as it was.", "In our tests the cohesive energies of 22 transition metals missed by 0.4 eV per atom on average, and a compound carries its elements' errors in proportion.", "The states at the Fermi level are averaged over about 0.1 eV.", "The formation energy is relative to bcc Nb and diamond Ge.", "A real form can lie above another if it is made at high pressure or temperature. DFT can also misrank two forms, as r²SCAN puts rutile above anatase, and hcp Co above bcc."], "caution": "Some of these results are doubtful; see the notes after them.", "values": {"formation_energy_eV_per_atom": -0.334, "energy_above_hull_meV_per_atom": 50, "cohesive_energy_eV_per_atom": 6.13, "band_gap_eV": 0.0, "states_at_fermi_level_per_eV_per_atom": 1.34, "unenhanced_sommerfeld_coefficient_mJ_per_K2_per_mol_of_atoms": 3.16, "density_g_per_cm3": 8.56, "volume_Å3_per_atom": 17.04, "magnetic_order": "ferromagnetic", "kind_of_order_is_decided_in_this_method": false, "net_moment_μB_per_formula_unit": 0.51, "dimensions_of_bonding": 3, "is_polar": false, "nearest_neighbours_Å": {"Nb–Nb": 2.57, "Nb–Ge": 2.88}, "neighbours": {"Nb": "10 Nb (2 at 2.57 and 8 at 3.15 Å) and 4 Ge at 2.88 Å", "Ge": "12 Nb at 2.88 Å [icosahedron]"}, "lowest_mixture_of_other_formulas": [{"formula": "Nb2Ge", "space_group": "Pnma", "share_of_atoms": 0.75, "formation_energy_eV_per_atom": -0.511, "structure_is_from": "Alexandria"}, {"formula": "Nb", "share_of_atoms": 0.25}], "energy_above_that_mixture_meV_per_atom": 50}, "measured": ["The measured Debye temperature is 302 K, from the low-temperature heat capacity (quoted by Stewart, arXiv:1505.06393, 2015).", "The measured linear thermal expansion is 6.98 × 10⁻⁶/K, from about 150 to 675 K, by x-ray powder diffraction, on a sample made by chemical vapour deposition (Hull and Newkirk, Journal of Low Temperature Physics, 1977). Expansion usually quickens as a crystal warms, so a value that takes in higher temperatures tends to lie above the one at 300 K.", "The measured plasma energy is 4 eV, by far-infrared transmission, on a film (Perkowitz et al., Physical Review B, 1985).", "The measured electron–phonon coupling is 1.6 (quoted by Talantsev, arXiv:2212.02396, 2022).", "The measured superconducting critical temperature is 23.2 K (quoted by Glowacki, Materials, 2025).", "The measured Sommerfeld coefficient is 30.3 mJ/K² per mole of formula units, by heat capacity (quoted by Stewart, arXiv:1505.06393, 2015).", "Measured: Sommerfeld coefficient 7.58 mJ/(K² mol of atoms) (by heat capacity).", "Measured: Sommerfeld coefficient 7.5 mJ/(K²·mol of atoms) (crystalline, heat capacity).", "Measured: band gap 0 eV (A15, a metal, no gap).", "Measured: density 8.47 g/cm³ (β-W type, X-ray density).", "Measured: volume 17.25 Å³/atom (diffraction)."], "structure": {"cell": {"a": 5.147}, "sites": [["Nb", "6c", 0.25, 0, 0.5], ["Ge", "2a", 0, 0, 0]], "relaxed_in": "r²SCAN", "before_relaxation": {"source": "a calculated one from the Materials Project", "space_group": "Pm-3n", "cell": {"a": 5.172}, "sites": [["Nb", "6c", 0.25, 0, 0.5], ["Ge", "2a", 0, 0, 0]]}}, "notes_on_the_results": {"notes": ["Another structure of this formula, one from the Materials Project in space group P4_2/n, lies 42 meV per atom below the crystal. That structure has a formation energy of −0.376 eV per atom and 17.5 Å³ per atom, and is listed with 32 atoms in its primitive cell. On its own mesh of k-points, that structure's gap is zero in r²SCAN. The Materials Project or the COD lists a sample in that space group.", "The relaxed crystal is itself among the listed phases, one from the Materials Project, and the Materials Project or the COD lists a sample in its space group.", "The magnetic order is undecided, since the lowest states are too close to rank with confidence. DFT often gives a metal weak moments that the real one lacks, so this one's may not be real."]}, "run_times": {"relaxation_and_ground_state": ["r²SCAN single point, 8 runs (8 atoms): from 6 s (686 k-points) to 2.4 min (500 k-points, spin-polarised, light settings) on 4 vCPUs, summing to 5.4 min.", "r²SCAN single point, 3 runs (16 atoms, spin-polarised, light settings): from 30 s (6×6×6 k-mesh) to 66 s (250 k-points) on 16 vCPUs, summing to 2.3 min.", "r²SCAN relaxation (8 atoms, 7×7×7 k-mesh, spin-polarised, 5 steps): 41 s on 16 vCPUs (AMD EPYC).", "r²SCAN single point with band energies, 2 runs (8 atoms, 686 k-points, bands at 78 k-points, spin-polarised): 22 to 25 s each on 16 vCPUs (AMD EPYC).", "Together these used 82 vCPU-minutes."]}}